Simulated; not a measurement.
{"formula": "SrZrF6", "space_group": "Cmme", "property": "point defect", "of": {"defect": "Nb on Zr's site"}, "method": {"name": "HSE06 supercell at one k-point, with the atoms held where r²SCAN left them after a search in PBEsol, and corrected for its size", "program": "VASP 6.6.1, with our DFT code for the band gap and the permittivities, and pydefect 0.10.1 for the correction"}, "notes": ["Charges from +1 to −1 were calculated, in a supercell of 96 atoms whose images lie 10.7 Å apart. There, at one mean-value k-point, away from Γ, VASP relaxed 13 defect structures with PBEsol, and then, with r²SCAN, the best at each charge that the defect held. A relaxation stops, often at its first step in the second functional, once it is predicted to gain under 4 meV more in the first or 8 meV in the second, and that gain is counted. One that runs out of steps may have up to 50 meV left. The size correction (after Kumagai and Oba) uses a static permittivity of 8.4 to 14.4 by axis.", "Where Nb has a partly filled d or f shell, its levels are less sure, since its structures and spins come from semilocal functionals, and a hybrid too can misplace such a shell.", "Each charge's spin was chosen at a k-point that splits degenerate levels, and in PBEsol unless another came close there, so a higher one may be the true one. Only the nearest neighbours are listed, so longer bonds may be left out.", "The remaining notes are on the crystal's structure and ground state.", "The gap of a halide in r²SCAN is typically 25 to 35% too narrow, by our tests."], "caution": "Some of these results are doubtful; see the notes after them.", "values": {"host_band_gap_eV": 8.72, "stable_charges": [1, 0, -1], "transition_levels": [{"charges": "+1/0", "above_valence_band_eV": 5.31, "below_conduction_band_eV": 3.41}, {"charges": "0/-1", "above_valence_band_eV": 6.88, "below_conduction_band_eV": 1.84}]}, "structure": {"cell": {"a": 7.55, "b": 10.946, "c": 5.332}, "sites": [["Sr", "4g", 0, 0.25, 0.4531], ["Zr", "4a", 0.25, 0, 0], ["F", "8m", 0, 0.0764, 0.1543], ["F", "16o", 0.1888, 0.1281, 0.7385]], "relaxed_in": "r²SCAN", "starting_structure": "a calculated one from the Materials Project"}, "ground_state": {"method": "r²SCAN", "program": "our DFT code", "energy_above_hull_meV_per_atom": 0, "magnetic_order": "none"}, "notes_on_the_results": {"notes": ["VASP then ran HSE06 on three of the defect's structures and on the perfect cell, with the atoms held. Those are the states that were stable in r²SCAN or might become so, with any other spin that lay lowest in PBEsol but that neither of the two could hold, and the hybrid hasn't tested any other charge. The valence-band top is the perfect cell's highest level, moved by r²SCAN's step from its k-point to the true top, and the gap of 8.7 eV is HSE06's by our DFT code.", "As the Fermi level rises through the gap, the defect's charge goes from +1 to 0, then −1. (+1/0) lies 5.31 eV above the valence-band top and 3.41 eV below the conduction-band bottom. (0/−1) lies 6.88 eV above the valence-band top and 1.84 eV below the conduction-band bottom.", "Counting from the valence-band top, the study from r²SCAN's energies, in the same gap, has (+1/0) at 5.49 eV; (0/−1) at 6.99 eV.", "At a charge of +1, it has 8 F at 1.94 to 2.13 Å, where Zr had 8 F at 2.03 to 2.22 Å. At a charge of 0, with one unpaired electron and 92% of the atoms' spin on one Nb, it has 8 F at 2.04 to 2.17 Å, where Zr had 8 F at 2.03 to 2.22 Å. At a charge of −1, with two unpaired electrons and 95% of the atoms' spin on one Nb, it has 7 F at 2.10 to 2.23 Å, where Zr had 8 F at 2.03 to 2.22 Å (of which 1 F is now 2.79 Å away).", "HSE06 often makes so wide a gap too narrow, by a few tenths of an eV or, in the widest, by over 2 eV, so levels may lie further from one edge or both than is given, and one just inside the true gap may be missed."], "on_the_method": {"known_error": "Twenty donors' levels were 0.13 eV from measured ones on average, but the eight deeper than 0.1 eV were 0.3 off and the worst 1.2."}}, "run_times": {"this_property": ["Our DFT code, r²SCAN single point (16 atoms, 54 k-points): 13 s on 4 vCPUs (Intel Xeon).", "Our DFT code, HSE06 single point with band energies (16 atoms, 36 k-points, bands at 1 k-point): 53 s on 16 vCPUs (Intel Xeon).", "Our DFT code, r²SCAN single point with band energies (16 atoms, 90 k-points, bands at 4 k-points): 15 s on 4 vCPUs (Intel Xeon).", "Our DFT code, r²SCAN DFPT Γ-point phonons, permittivity and Born charges with their ground state (16 atoms, 54 k-points, further k-points of its own for the field's response): 24 s on 16 vCPUs (AMD EPYC).", "pydefect, finite-size charge corrections, 14 runs: 2 to 3 s each on 4 vCPUs, summing to 38 s.", "Its runs, timed or not, include those on the perfect crystal, and the semilocal search for the defect's structures."]}}